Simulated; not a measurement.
{"formula": "Zr3Cu4Sn4", "space_group": "Immm", "property": "electric field gradients and quadrupole couplings", "method": {"name": "r²SCAN", "program": "dft", "known_error": "In our tests on 74 crystals, 83 quadrupole couplings of various elements lay typically 10% from the measured ones, and within 25% four times in five, though small ones can be far off."}, "notes": ["The gradients are for atoms at rest. Vzz is the tensor's principal value of largest size. A coupling is the size of eQVzz/h, for the isotope's tabulated quadrupole moment Q (Stone, IAEA, INDC(NDS)-0833, 2021). A site's number counts its element's sites in the structure's order.", "Spin–orbit coupling is left out, which can move the gradients at and beside Sn. In our tests it moved some heavy elements' by next to nothing, and Bi's in Bi₂Se₃ by over half."], "caution": "Some of these results are doubtful; see the notes after them.", "values": {"sites": {"Zr1": {"Vzz_1e21_V_per_m2": -3.57, "asymmetry": 0.26, "isotope": "91Zr", "quadrupole_coupling_size_MHz": 15.2, "highest_NQR_line_MHz": 4.49}, "Zr2": {"Vzz_1e21_V_per_m2": -1.73, "asymmetry": 0.87, "isotope": "91Zr", "quadrupole_coupling_size_MHz": 7.37, "highest_NQR_line_MHz": 1.99}, "Cu": {"Vzz_1e21_V_per_m2": -1.8, "asymmetry": 0.27, "Vzz_axis": "towards a neighbouring Cu", "isotope": "63Cu", "quadrupole_coupling_size_MHz": 9.56, "highest_NQR_line_MHz": 4.83}, "Sn1": {"Vzz_1e21_V_per_m2": 6.81, "asymmetry": 0.26}, "Sn2": {"Vzz_1e21_V_per_m2": 10.7, "asymmetry": 0.09}}}, "structure": {"cell": {"a": 4.273, "b": 6.81, "c": 14.061}, "sites": [["Zr", "2a", 0, 0, 0], ["Zr", "4j", 0.5, 0, 0.374], ["Cu", "8l", 0, 0.3079, 0.3268], ["Sn", "4h", 0, 0.2081, 0.5], ["Sn", "4i", 0, 0, 0.2145]], "relaxed_in": "r²SCAN", "starting_structure": "a calculated one from the Open Quantum Materials Database"}, "ground_state": {"method": "r²SCAN", "program": "dft", "energy_above_hull_meV_per_atom": 63, "magnetic_order": "none"}, "notes_on_the_results": {"notes": ["By Löwdin's projections, Cu's d orbitals hold 9.74 electrons, and dxy + dx²−y² − (dxz + dyz)/2 − dz² is +0.01, with z along the axis of Vzz. These counts move charge from anions to cations, so they compare only between sites with like neighbours, and to about 0.03 electron. A positive imbalance makes Vzz more positive, but uneven p orbitals, which aren't counted, often outweigh it.", "At Zr1, Zr2, Sn1 and Sn2, a coarser mesh of k-points may change the gradient by up to a quarter, or by 0.04 × 10²¹ V/m² where it is small.", "Where the asymmetry is near 1, Vzz's sign and axis say little."]}, "run_times": {"this_property": ["r²SCAN single point with electric field gradients (11 atoms, 1,024 k-points): 29 s on 16 vCPUs (Intel Xeon).", "r²SCAN single point with electric field gradients (11 atoms, 432 k-points): 26 s on 4 vCPUs (Intel Xeon).", "r²SCAN single point (11 atoms, 432 k-points): 66 s on 4 vCPUs (Intel Xeon).", "Together these used 14 vCPU-minutes."]}}